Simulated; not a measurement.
{"formula": "Ni3RhGe2", "space_group": "Pmc2_1", "property": "Bader charges", "method": {"name": "r²SCAN, with Bader's analysis of the density", "program": "our DFT code", "known_error": "In our tests on over 100 crystals, our DFT code's and VASP's mean charges of an element differed by 0.01 e in the median, and by about 0.3 e at most, in perchlorates, where our DFT code's match a calculation with all the electrons."}, "notes": ["Sites are numbered by element in the order of the structure's list, and are given only where an element's atoms differ by 0.05 e or more.", "A Bader charge is not an oxidation state: in a salt it's usually smaller, and in an alloy it also counts how the atoms share the space.", "Our own script averages the atoms' charges, and gives any maximum of the density on a bond between two like atoms of a non-metal or metalloid to those atoms.", "Electrons between the atoms, as in an electride, count as an atom's unless the density has a maximum there."], "structure": {"cell": {"a": 3.703, "b": 7.119, "c": 5.623}, "sites": [["Ni", "2a", 0, 0.0658, 0], ["Ni", "2a", 0, 0.3026, 0.3991], ["Ni", "2b", 0.5, 0.1877, 0.6929], ["Rh", "2b", 0.5, 0.4321, 0.0859], ["Ge", "2a", 0, 0.3718, 0.8033], ["Ge", "2b", 0.5, 0.1224, 0.2858]], "relaxed_in": "r²SCAN", "starting_structure": "a calculated one from the Alexandria database"}, "values": {"mean_charges_e": {"Ni": -0.03, "Rh": -0.31, "Ge": 0.2}, "charges_of_unlike_sites_e": {"Ni1": 0.09, "Ni2": -0.07, "Ni3": -0.1, "Ge1": 0.25, "Ge2": 0.14}, "mean_basin_volumes_Å3": {"Ni": 11.2, "Rh": 15.3, "Ge": 12.6}}, "ground_state": {"method": "r²SCAN", "program": "our DFT code", "energy_above_hull_meV_per_atom": 4, "magnetic_order": "none"}, "run_times": {"this_property": ["Our DFT code, r²SCAN single point with Bader charges (12 atoms, 600 k-points): 2.0 min on 4 vCPUs (Intel Xeon)."]}}